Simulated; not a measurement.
{"series": "Ions by the loss of N2 from M(CO)5(N2), in the gas", "what_changes": "the central atom, M", "about": "These values are gathered from the members' own records, and the series may have further members that aren't given here. A pair of members is compared in the methods that have both. The methods disagree on it if two put it in opposite orders, each by more than any stated margin, and it's otherwise too close to tell if one is within that margin. Signs are counted likewise. A percentage is null where the mean size is within the margin. Agreement between methods doesn't show that they're right.", "quantities": [{"quantity": "the threshold at 0 K of dissociative ionisation, in eV", "methods_and_checks": ["A threshold is the least energy that an electron has to bring for the parts at rest, with no barrier or resonance calculated, and a negative one means that the step gives out energy. Single points in PySCF, in a triple-zeta basis with diffuse functions (quadruple zeta for CCSD(T)), on ωB97X-D3(BJ) structures, with a shared spin–orbit shift and, unless the value is vertical, zero-point energy. A member may never have been made. Each ion has the lowest form that any start reached. Other isomers weren't searched for, and may lie lower. The check that follows covers only the members that are marked as within it. On 16 measured thresholds of dissociative ionisation (of halomethanes, three hydrides and three carbonyls), ωB97M-V is off by a mean of 0.25 eV (2.1%), which passes the limit of 3% that was set beforehand, as do its trends."], "members": [{"member": "e⁻ + Cr(CO)5(N2) → Cr(CO)5⁺ + N2 + 2 e⁻", "note": "It's within the check. The methods disagree on the spin of Cr(CO)5⁺: the quartet is lower in ωB97M-V, by up to 0.03 eV. The relaxed Cr(CO)5⁺ is taken as the doublet in every method. ωB97M-V lies 0.67 eV outside the other functionals' range for this value, so the main value is unsure. In smaller compounds of transition metals where it did so, CCSD(T) usually lay towards the others.", "ωB97M-V": 8.25, "PBE0-D3(BJ)": 8.91, "r²SCAN-D4": 9.39, "B2GP-PLYP-D3(BJ)": 9.97}, {"member": "e⁻ + Mo(CO)5(N2) → Mo(CO)5⁺ + N2 + 2 e⁻", "note": "ωB97M-V lies 0.55 eV outside the other functionals' range for this value, so the main value is unsure. In smaller compounds of transition metals where it did so, CCSD(T) usually lay towards the others.", "ωB97M-V": 8.62, "PBE0-D3(BJ)": 9.18, "r²SCAN-D4": 9.41, "B2GP-PLYP-D3(BJ)": 9.35}, {"member": "e⁻ + W(CO)5(N2) → W(CO)5⁺ + N2 + 2 e⁻", "note": "ωB97M-V lies 0.56 eV outside the other functionals' range for this value, so the main value is unsure. In smaller compounds of transition metals where it did so, CCSD(T) usually lay towards the others.", "ωB97M-V": 8.86, "PBE0-D3(BJ)": 9.42, "r²SCAN-D4": 9.66, "B2GP-PLYP-D3(BJ)": 9.52}], "agreement": {"margin": 0.05, "all methods": {"on_each_member's_sign": {"agree": 3, "disagree": 0}, "on_each_pair's_order": {"agree": 1, "disagree": 2}}, "PBE0-D3(BJ) against ωB97M-V": {"on_each_member's_sign": {"agree": 3, "disagree": 0}, "on_each_pair's_order": {"agree": 3, "disagree": 0}, "mean_difference": 0.593, "mean_absolute_difference_as_percent_of_the_mean_size": 6.9, "mean_absolute_difference_in_changes_between_members_as_percent_of_their_mean_size": 16.4}, "r²SCAN-D4 against ωB97M-V": {"on_each_member's_sign": {"agree": 3, "disagree": 0}, "on_each_pair's_order": {"agree": 2, "disagree": 0, "too_close_to_tell": 1}, "mean_difference": 0.91, "mean_absolute_difference_as_percent_of_the_mean_size": 10.6, "mean_absolute_difference_in_changes_between_members_as_percent_of_their_mean_size": 57.4}, "B2GP-PLYP-D3(BJ) against ωB97M-V": {"on_each_member's_sign": {"agree": 3, "disagree": 0}, "on_each_pair's_order": {"agree": 1, "disagree": 2}, "mean_difference": 1.04, "mean_absolute_difference_as_percent_of_the_mean_size": 12.1, "mean_absolute_difference_in_changes_between_members_as_percent_of_their_mean_size": 173.8}}}, {"quantity": "the threshold at 0 K of dissociative attachment, with the electron on what remains, in eV", "methods_and_checks": ["A threshold is the least energy that an electron has to bring for the parts at rest, with no barrier or resonance calculated, and a negative one means that the step gives out energy. Single points in PySCF, in a triple-zeta basis with diffuse functions (quadruple zeta for CCSD(T)), on ωB97X-D3(BJ) structures, with a shared spin–orbit shift and, unless the value is vertical, zero-point energy. A member may never have been made. Each ion has the lowest form that any start reached. Other isomers weren't searched for, and may lie lower. Thresholds of attachment aren't checked against measurements."], "members": [{"member": "e⁻ + Cr(CO)5(N2) → Cr(CO)5⁻ + N2", "note": "In the reference determinant of B2GP-PLYP-D3(BJ), Cr(CO)5⁻ is a mixture of spins (⟨S²⟩ is 1.06, against 0.75 for a pure doublet), which makes B2GP-PLYP-D3(BJ) less sure.", "ωB97M-V": -1.09, "PBE0-D3(BJ)": -1.28, "r²SCAN-D4": -1.4, "B2GP-PLYP-D3(BJ)": -0.69}, {"member": "e⁻ + Mo(CO)5(N2) → Mo(CO)5⁻ + N2", "ωB97M-V": -1.0, "PBE0-D3(BJ)": -1.13, "r²SCAN-D4": -1.22, "B2GP-PLYP-D3(BJ)": -1.02}, {"member": "e⁻ + W(CO)5(N2) → W(CO)5⁻ + N2", "ωB97M-V": -1.11, "PBE0-D3(BJ)": -1.18, "r²SCAN-D4": -1.26, "B2GP-PLYP-D3(BJ)": -1.03}], "agreement": {"margin": 0.05, "all methods": {"on_each_member's_sign": {"agree": 3, "disagree": 0}, "on_each_pair's_order": {"agree": 0, "disagree": 2, "too_close_to_tell": 1}}, "PBE0-D3(BJ) against ωB97M-V": {"on_each_member's_sign": {"agree": 3, "disagree": 0}, "on_each_pair's_order": {"agree": 1, "disagree": 0, "too_close_to_tell": 2}, "mean_difference": -0.13, "mean_absolute_difference_as_percent_of_the_mean_size": 12.2, "mean_absolute_difference_in_changes_between_members_as_percent_of_their_mean_size": 109.1}, "r²SCAN-D4 against ωB97M-V": {"on_each_member's_sign": {"agree": 3, "disagree": 0}, "on_each_pair's_order": {"agree": 1, "disagree": 0, "too_close_to_tell": 2}, "mean_difference": -0.227, "mean_absolute_difference_as_percent_of_the_mean_size": 21.2, "mean_absolute_difference_in_changes_between_members_as_percent_of_their_mean_size": 145.5}, "B2GP-PLYP-D3(BJ) against ωB97M-V": {"on_each_member's_sign": {"agree": 3, "disagree": 0}, "on_each_pair's_order": {"agree": 0, "disagree": 1, "too_close_to_tell": 2}, "mean_difference": 0.153, "mean_absolute_difference_as_percent_of_the_mean_size": 15.6, "mean_absolute_difference_in_changes_between_members_as_percent_of_their_mean_size": 381.8}}}]}